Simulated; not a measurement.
{"property": "core-level binding energies and their shifts (XPS)", "surface": "Si₀.₅Ge₀.₅(100)-(2×1), with one H on each dimer atom", "species": "What this step leaves on the surface.", "step": "Ligand exchange on a hydrogen-ended face, on Si₀.₅Ge₀.₅(100)-(2×1), with one H on each dimer atom: HfCl₄ binds at Si–H and loses Cl as HCl", "equation": "Si–H* + HfCl₄ → Si–HfCl₃* + HCl", "notation": "A star marks what is bound to the surface.", "molecules": ["HfCl₄, hafnium tetrachloride", "HCl, hydrogen chloride"], "structure_from": "r²SCAN+rVV10 in our DFT code relaxed it, after a search with a learned potential. In that functional the step's energy is +1.41 eV, where a negative one is downhill. That doesn't show that the step occurs, and the product may have lower forms.", "series": ["Core levels after a step on several surfaces: HfCl₄ binds at X–H and loses Cl as HCl, changing the surface", "Core levels after a step on Si₀.₅Ge₀.₅(100)-(2×1), with one H on each dimer atom: MCl₄ binds at Si–H and loses Cl as HCl, changing the central atom M", "Core levels after a step on Si₀.₅Ge₀.₅(100)-(2×1), with one H on each dimer atom: HfL₄ binds at Si–H and loses L as HL, changing the ligand L"], "slab": "The slab was cut from the bulk crystal, with 7 atomic layers and an H-capped back. The lowest 2 layers and their H are held. Here its cell has 28 Si, 28 Ge, 23 H, Hf and 3 Cl in all, on 1.22 nm², which makes 0.82 of the added species per nm². The alloy is one random arrangement, with each layer half Ge and every dimer Si–Ge, whereas Ge gathers at a real face.", "definition": "A binding energy is the energy that takes one electron out of that atom's core shell, with the other electrons relaxed and the nuclei held, as in the main line of an X-ray photoelectron spectrum (XPS). It counts from the clean face's vacuum level, with the substrate's own lines held where they are on the clean face, as spectra are aligned in practice. A measured spectrum counts from the sample's Fermi level, and so lies several eV lower, so it's the distances between the lines here, the substrate's included, that compare with one. A shift is this line less the other, so that a positive one is a higher binding energy. Its initial-state part is the change in the depth of the shell's Kohn–Sham level without a hole, and its final-state part is the rest, which is negative where the hole is better screened. Satellites, multiplets and vibrations are left out.", "method": "Plane-wave PAW DFT in VASP 6.6.1, in r²SCAN, HSE06 and PBEsol, all on that one structure, with a cutoff of 450 eV, real-space projectors, Gaussian smearing of 0.05 eV, a shifted 2×2 mesh, and the Coulomb kernel cut off across the vacuum. The PAW files are Si_GW, Ge_d, H, Hf_sv_GW and Cl_GW. Each energy is the difference of two self-consistent total energies, with and without the hole (ΔSCF). The hole is spherical and has no spin, and the rest of the core is frozen. The runs have no spin. The electron leaves the slab. Our own classical correction turns the thin slab, with a hole in every cell, into a thick solid with one hole. It treats the hole as a charge in a layered dielectric (after Komsa and Pasquarello, Phys. Rev. Lett. 110, 095505, 2013), whose permittivity is the slab's own answer to a field in r²SCAN. With a hole the bands' fillings are held, with few or no empty bands, so VASP's warnings of too few bands and of their order are expected. The energy is minimised until a step gains under 3 meV, or for at most 16 steps (twice, if those still gain over 30), in PBEsol from the ground state's orbitals, and then in each other functional from the last one's. That aims at the state which grows out of the ground state, though where the hole pulls an empty level down, electrons can drift into it. Ge's 3d shell is in the valence, so a hole in its 3p shell stands in for one in 3d. HSE06 took one point of that mesh, plus r²SCAN's change from there to the whole mesh. Charges are Bader's, from critic2, and count the hole's own. They're only a rough guide to a shift, since a hole makes its atom's basin swell, and the border between two atoms of one element moves easily. So a species' gain of Bader electrons overstates what the hole draws from the slab, most of all where its atom is bonded to the surface. A bond here is a distance within about 0.4 Å of the sum of two covalent radii.", "scale": "The calculation gives only differences, so each functional is made to match one measured line of each element, which no shift depends on: Hf 4f7/2 at 14.2 eV from the Fermi level in hafnium (as given by the X-Ray Data Booklet), with HSE06 made to match r²SCAN on HfCl4 gas instead; Cl 2p3/2 at 207.39 eV in HCl gas (as given by Beach, 1985); Si 2p3/2 at 107.1 eV in SiH4 gas (our estimate from the 107.3 eV that Ozaki et al., 2016 give for Si 2p, which we take for the doublet's centre); Ge 3d5/2 at 36.85 eV in GeH4 gas (our estimate from the unresolved doublet's 36.9 eV in Perry and Jolly, 1973, on a later calibration). ", "known_errors": "Our lab check was on bare and ended faces of Si, Ge, diamond and SiC, small organic molecules on Si and Ge, and bare III–V faces. r²SCAN missed 31 measured shifts between two lines of one element in one sample by 0.12 eV on average, or 25% of their mean size (HSE06 by 0.12 eV and PBEsol by 0.14 eV), and by 0.6 at most, and had the right sign in 24 of the 25 of 0.2 eV or more. It missed 6 distances between lines of unlike elements by 0.17 eV on average, or 0.06% (HSE06 by 0.16 eV and PBEsol by 0.24 eV), and by 0.3 at most. In a change of those from one species or surface to another it missed by 0.23 eV, or 25% of the changes' mean size. That met our own marks. It had no case like this one, with such a species on this sort of substrate, so these values' errors may be larger. A transition metal's own line in a compound is less sure: r²SCAN missed 6 measured shifts of Ti, Cr, Fe and Co between gases by 0.45 eV on average, or 18% (HSE06 by 0.30 eV). The scale of Hf is set in a metallic crystal, and carries over to other materials less well. On such scales r²SCAN's binding energies of gases were off from measurements by -0.1 to +0.1 eV for Sn, -1.2 to -0.3 eV for Ti, -1.1 to -0.3 eV for Cr, +0.3 to +0.4 eV for Fe and +0.2 to +0.9 eV for Co (at most 0.3%), and no other element was tested. A distance between such a line and another element's has that error too, and shifts between like compounds should be surer. On the molecules by which we chose the PAW files, r²SCAN's shifts differed on average from those of all-electron PySCF, whose whole core relaxes, by 0.04 eV for Hf (2%; 3 molecules; 0.25 eV in the final-state part alone), 0.09 eV for Cl (3%; 7 molecules; 0.03 eV in the final-state part alone), 0.18 eV for Si (7%; 6 molecules; 0.11 eV in the final-state part alone) and 0.04 eV for Ge (1%; 5 molecules; 0.10 eV in the final-state part alone). In tests on a few insulators and semiconductors, a line moved by 0.03 eV on average and 0.16 at most with the holes twice as far apart, at the same coverage (21 holes, in PBEsol); by 0.03 eV on average and 0.10 at most with a thicker slab (9 holes, in PBEsol); by 0.01 eV on average and 0.08 at most with a finer k-mesh (15 holes, in PBEsol); by 0.03 eV on average and 0.13 at most with a cutoff of 600 eV and exact projectors (9 holes, in r²SCAN). Between our thin slabs of one compound, the distance of the substrate's own lines from each other varies by up to about 0.4 eV (0.7 in SrTiO₃). No shift of a surface species from a free molecule was checked against measurements, and such a one also has the error of the face's vacuum level. The lines are for this coverage, and include the field of the species in the other cells. In three PBEsol tests outside metals, a quarter of the coverage moved a line by 0.14 to 0.37 eV, or 14 to 27% of the species' change to the vacuum level. A line also depends on its structure: bonds 0.02 Å shorter moved one molecule's Hf 4f by 0.22 eV.", "substrate": {"about": "Its own lines are of a hole on one atom near the clean slab's middle, which is only 4 Å under its outermost atoms, moved by their initial-state shifts to the mean of that element's atoms there.", "binding_energy_eV": {"Si 2p3/2": {"r²SCAN": 103.95, "HSE06": 104.0, "PBEsol": 104.08}, "Ge 3d5/2": {"r²SCAN": 33.63, "HSE06": 33.68, "PBEsol": 33.69}}, "standard_deviation_of_those_atoms'_levels_in_r²SCAN_eV": {"Si": 0.18, "Ge": 0.12}, "electronic_permittivity_in_the_slab's_middle_in_r²SCAN": 12.6, "change_of_the_vacuum_level_from_the_clean_face's_in_r²SCAN_eV": 0.12}, "lines": [{"line": "Hf 4f7/2", "atom": "Hf1", "which_is": "Hf in Cl3Hf, bonded to 3 Cl, and to Si of the surface", "atoms_like_it_with_itself": 1, "bond_lengths_ang": {"Cl": [2.3, 2.3, 2.31], "surface Si": [2.64]}, "height_over_the_clean_face's_outermost_heavy_atom_ang": 2.6, "doubt": "Its energy was slow to settle, probably as electrons drifted into a level that the hole pulls down. So every functional's value may include some or all of that transfer, and a measured line may be split, or lie higher. ", "binding_energy_eV": {"r²SCAN": 21.48, "HSE06": 21.52, "PBEsol": 21.15}, "shifts": [{"from": "free HfCl4's Hf bonded to 4 Cl", "eV": {"r²SCAN": -2.79, "HSE06": -2.75, "PBEsol": -2.73}, "initial-state_part_in_r²SCAN_eV": -0.51, "final-state_part_in_r²SCAN_eV": -2.28}], "in_r²SCAN": {"bader_charge_without_and_with_the_hole_e": [2.08, 1.81], "species'_gain_of_bader_electrons_with_the_hole": 0.77, "correction_for_the_hole's_images_already_included_eV": 2.64}}, {"line": "Cl 2p3/2", "atom": "Cl2", "which_is": "Cl in Cl3Hf, bonded to Hf", "atoms_like_it_with_itself": 3, "bond_lengths_ang": {"Hf": [2.3]}, "height_over_the_clean_face's_outermost_heavy_atom_ang": 2.8, "binding_energy_eV": {"r²SCAN": 204.32, "HSE06": 204.36, "PBEsol": 204.28}, "shifts": [{"from": "free HfCl4's Cl bonded to Hf", "eV": {"r²SCAN": -1.81, "HSE06": -1.79, "PBEsol": -1.86}, "initial-state_part_in_r²SCAN_eV": -0.19, "final-state_part_in_r²SCAN_eV": -1.62}], "in_r²SCAN": {"bader_charge_without_and_with_the_hole_e": [-0.6, 0.09], "species'_gain_of_bader_electrons_with_the_hole": 0.32, "range_of_the_like_atoms'_initial-state_shifts_from_this_one_eV": [-0.05, 0.0], "correction_for_the_hole's_images_already_included_eV": 2.85}}, {"line": "Si 2p3/2", "atom": "Si3", "which_is": "surface Si bonded to 3 Ge, and to Hf of the species", "atoms_like_it_with_itself": 1, "bond_lengths_ang": {"Ge": [2.4, 2.41, 2.47], "species Hf": [2.64]}, "height_over_the_clean_face's_outermost_heavy_atom_ang": 0.0, "binding_energy_eV": {"r²SCAN": 103.66, "HSE06": 103.74, "PBEsol": 103.82}, "shifts": [{"from": "the substrate's own line", "eV": {"r²SCAN": -0.3, "HSE06": -0.26, "PBEsol": -0.27}, "initial-state_part_in_r²SCAN_eV": -0.33, "final-state_part_in_r²SCAN_eV": 0.03}], "in_r²SCAN": {"bader_charge_without_and_with_the_hole_e": [-0.08, -0.81], "correction_for_the_hole's_images_already_included_eV": 2.44}}], "agreement_of_the_functionals": {"shifts_whose_sign_they_agree_on": 3, "shifts_whose_sign_they_disagree_on": 0, "their_mean_span": "0.05 eV, or 3% of the shifts' mean size"}, "clean_face's_top_atoms'_binding_energies_in_r²SCAN_eV": ["Si bonded to H and 3 Ge, 0.0 Å deep: 104.17", "Si bonded to H, Si and 2 Ge, 0.1 Å deep: 104.14", "Si bonded to H, 2 Si and Ge, 0.1 Å deep: 104.13", "Si bonded to Si and 3 Ge, 1.3 Å deep: 103.95"], "structure": {"about": "In Å, with z along the outward normal. The atoms with lines are numbered, and the rest of the species and the slab's nearest atoms follow.", "cell_ang": [[11.067, 0.0, 0.0], [0.0, 11.067, 0.0], [0.0, 0.0, 23.0]], "atoms": ["Hf1 0.00 0.00 0.00", "Cl2 2.04 -1.03 0.25", "Si3 -0.53 0.02 -2.59", "Cl -1.72 -1.15 0.99", "Cl 0.07 2.23 0.59", "Ge 1.28 0.97 -3.84", "Ge -1.43 -1.79 -3.89", "Ge -2.27 1.76 -2.65", "H 2.85 -3.55 -1.16", "H -2.89 -3.08 -1.15", "H 2.71 2.50 -1.20", "H -2.72 2.13 -1.22", "H 0.19 4.99 -1.28"]}, "run_times": ["the ground state of a slab in VASP, in PBEsol and then r²SCAN, with its answer to a field (83 atoms): 1,031 s on 16 vCPUs (AMD EPYC).", "the ground state of a slab in VASP, in PBEsol and then r²SCAN and then HSE06 (83 atoms): 1,240 s on 16 vCPUs (AMD EPYC).", "a core hole of a slab in VASP, in PBEsol and then r²SCAN, 3 runs (83 atoms): 418 to 1,025 s each on 16 vCPUs (AMD EPYC, Intel Xeon).", "a core hole of a slab in VASP, in PBEsol and then r²SCAN and then HSE06, 3 runs (83 atoms): 857 to 1,080 s each on 16 vCPUs (AMD EPYC)."]}